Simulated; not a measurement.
{"formula": "Au", "space_group": "Fm-3m", "property": "sound speeds, the Debye temperature, and rough estimates of the thermal conductivity", "method": {"name": "Christoffel's equation for sound, starting from the crystal as relaxed in OFR2", "program": "VASP 6.6.1", "run_in": "OFR2", "by_quantity": ["Debye temperature, longitudinal speed of sound, transverse speed of sound: OFR2, from the elastic constants"], "in_general": "The elastic constants, from strained cells in the ground state's own method, give the speeds and the Debye temperature. Cahill's model gives the conductivity of a glass, and Slack's formula a rough one for the crystal, with no scattering calculated and the anharmonicity guessed from Poisson's ratio. In our test on 51 measured crystals, with r²SCAN's elastic constants, Slack's was typically off by a factor of 2.6, either way. The ground state's own program gives the stresses. Our own scripts fit the elastic constants to them, and apply the published formulas."}, "structure": {"cell": {"a": 4.097}, "sites": [["Au", "4a", 0, 0, 0]], "relaxed_in": "OFR2", "starting_structure": "a measured one from the Crystallography Open Database"}, "values": {"longitudinal_sound_speed_of_a_polycrystal_in_km/s": 3.17, "shear_sound_speed_of_a_polycrystal_in_km/s": 1.01, "Debye_mean_of_the_sound_speeds_in_km/s": 1.14, "highest_sound_speed_in_any_direction_in_km/s": 3.27, "lowest_sound_speed_in_any_direction_in_km/s": 0.77, "acoustic_impedance_of_a_polycrystal_in_MRayl": 60.4, "Debye_temperature_from_the_elastic_constants_in_K": 131, "least_lattice_thermal_conductivity_at_300_K_by_Cahill's_model_in_W/(m_K)": 0.42, "lattice_thermal_conductivity_at_300_K_by_Slack's_formula_in_W/(m_K)": null}, "notes_on_the_results": {"notes": ["Sound, from the elastic constants by VASP's OFR2: in a polycrystal 3.17 km/s lengthwise and 1.01 in shear, from a bulk modulus of 166 GPa, a shear modulus of 19.3 GPa and a density of 19.03 g/cm³. Its acoustic impedance is 60.4 MRayl.", "The three waves' speeds in km/s are 3.08, 1.21 and 1.21 along a. Over all directions they range from 0.77 to 3.27.", "Debye temperature: 131 K, from a mean speed of 1.14 km/s, which is over the single crystal's directions and weights the slowest waves most.", "Cahill's model gives 0.42 W/(m K) at 300 K for the conductivity that its lattice would have as a glass, which is roughly the least that it could have.", "In OFR2 it is a metal, whose electrons carry and scatter heat, so Slack's estimate is left out."]}, "run_times": {"this_calculation": ["The learned potential PET-OMat, finite-difference Hessian to precondition DFT's relaxation, 2 runs (1 atom): 1 s each on 4 vCPUs (AMD EPYC).", "VASP, OFR2 relaxation in a fixed cell for the elastic constants, 2 runs (1 atom, 28×28×28 k-mesh, 1 step): 89 s to 3.3 min each on 16 vCPUs (AMD EPYC).", "Together these used 77 vCPU-minutes."]}}